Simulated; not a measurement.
{"formula": "TlCeCoF6", "space_group": "P-31c", "property": "band gap", "method": {"name": "HSE06, without phonons or spin–orbit coupling", "program": "dft", "known_error": "In our tests on 44 magnetic insulators of 3d metals, HSE06 missed the measured gap, mostly an edge of absorption, by 0.7 eV on average, and was usually too wide."}, "notes": ["The least direct gap is taken within one spin.", "Spin–orbit coupling, which is left out, may narrow this gap.", "In our tests on 202 insulators with thallium, it took 0.15 eV off the gap in the median, and up to 1.0.", "Excitations within a partly filled d shell can absorb light far below this gap.", "The remaining notes are on the crystal's structure and ground state.", "r²SCAN+U can choose the wrong magnetic order, or give one to a crystal that really has none."], "caution": "Some of these results are doubtful; see the notes after them.", "structure": {"cell": {"a": 5.938, "c": 11.232}, "sites": [["Tl", "2b", 0, 0, 0], ["Ce", "2c", "1/3", "2/3", 0.25], ["Co", "2d", "2/3", "1/3", 0.25], ["F", "12i", 0.0322, 0.3875, 0.6506]], "relaxed_in": "r²SCAN+U (U = 1 eV on Ce and 2.3 eV on Co)", "starting_structure": "a calculated one from the Alexandria database"}, "values": {"band_gap_eV": 4.11, "gap_type": "between opposite spins", "valence_top_at": "M", "conduction_bottom_at": "M", "least_direct_gap_eV": 4.41, "least_direct_gap_at": "Γ", "band_gap_with_spin_orbit_eV": null, "sizes_of_the_largest_moments_within_atomic_spheres_μB": {"Co": 2.66, "Ce": 0.94}}, "ground_state": {"method": "r²SCAN+U", "program": "dft", "energy_above_hull_meV_per_atom": 138, "band_gap_eV": 2.15, "band_gap_with_spin_orbit_eV": 2.09, "magnetic_order": "ferromagnetic", "kind_of_order_is_decided_in_this_method": false}, "notes_on_the_results": {"notes": ["The valence top is in the majority spin, and the conduction bottom in the other.", "HSE06's result is from a start with the d or f orbitals filled another way.", "From the usual start a spin shrank or turned over, and the run ended within 1 meV per atom of it, with no atom moved.", "HSE06 with spin–orbit coupling isn't set up here for magnets. The change that the coupling makes in r²SCAN+U would leave a gap of 4.05 eV, but what it does to this partly filled shell there needn't hold in HSE06.", "The remaining notes are on the crystal's structure and ground state.", "The magnetic order is undecided, since the lowest states are too close to rank with confidence."]}, "run_times": {"this_property": ["HSE06 single point with band energies, 2 runs (18 atoms, 32 k-points, bands at 1 k-point, spin-polarised): 2.2 to 4.3 min each on 16 vCPUs (Intel Xeon).", "PBEsol+U single point, 8 runs (18 atoms, 12 k-points, spin-polarised): 23 s to 5.9 min each on 4 vCPUs (Intel Xeon), summing to 32 min.", "PBEsol+U search for the lowest filling of the orbitals (18 atoms, 12 k-points, spin-polarised, light settings): 53 s on 4 vCPUs (Intel Xeon).", "Together these used 3.9 vCPU-hours."]}}